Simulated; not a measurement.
{"formula": "CsCaPuBr6", "space_group": "P-31c", "property": "magnetic ground state among collinear orders", "method": {"name": "r²SCAN+U (U = 1 eV on Pu)", "program": "dft", "known_error": "Our tests don't give its error for the magnetic order of a compound of Np or Pu, and it can choose the wrong order, or give one to a crystal that really has none."}, "notes": ["The moments are spins alone, and a site's is that within a sphere whose radius is about 0.4 of its atom's shortest bond.", "The values with spin–orbit coupling rest on a further run, with no atom moved and the spins started along c. All the others leave it out. A small change in an actinide's spin doesn't show that the coupling matters little.", "The moments on plutonium are the spins alone, without the orbital moment, which opposes the spin and is usually as large or larger. The real moments on plutonium, and their order, may be quite different, or they may vanish. With five 5f electrons plutonium's real moment is about 1 μB at most, and with six it is zero, so a larger spin here doesn't mean a larger real moment.", "With spin–orbit coupling a gap in r²SCAN+U is usually too narrow, so it needn't be nearer the real one than the gap without."], "caution": "Some of these results are doubtful; see the notes after them.", "values": {"magnetic_order": "ferromagnetic", "kind_of_order_is_decided_in_this_method": false, "net_moment_μB_per_formula_unit": 5.0, "magnetisation_T": 0.15, "site_moments_μB": {"Pu": 4.81}, "with_spin_orbit": {"sizes_of_spin_moments_μB": {"Pu": 4.65}, "net_spin_moment_μB_per_formula_unit": 4.86}, "without_it_on_the_same_k_points": {"sizes_of_spin_moments_μB": {"Pu": 4.81}, "net_spin_moment_μB_per_formula_unit": 5.0}, "list_of_orders": [{"order": "parallel spins", "energy_meV_per_magnetic_atom": 0}, {"order": "spins opposed in none of the Pu–Pu pairs at 7.55 Å and half at 9.05 Å", "energy_meV_per_magnetic_atom": 0.0}, {"order": "spins opposed in none of the Pu–Pu pairs at 7.55 Å and all at 9.05 Å", "energy_meV_per_magnetic_atom": 0.0}, {"order": "spins opposed in half of the Pu–Pu pairs at 7.55 Å and half at 9.05 Å", "energy_meV_per_magnetic_atom": 0.0}, {"order": "spins opposed in all of the Pu–Pu pairs at 7.55 Å and none at 9.05 Å", "energy_meV_per_magnetic_atom": 0.1}]}, "structure": {"cell": {"a": 7.546, "c": 15.892}, "sites": [["Cs", "2b", 0, 0, 0], ["Ca", "2c", "1/3", "2/3", 0.25], ["Pu", "2d", "2/3", "1/3", 0.25], ["Br", "12i", 0.0007, 0.374, 0.646]], "relaxed_in": "r²SCAN+U (U = 1 eV on Pu)", "starting_structure": "a calculated one from the Alexandria database"}, "ground_state": {"method": "r²SCAN+U", "program": "dft", "energy_above_hull_meV_per_atom": 19}, "notes_on_the_results": {"notes": ["By their coarse meshes of k-points, the list's energies can be several meV off.", "The magnetic order is undecided, since the lowest states are too close to rank with confidence. One of them has opposed spins and no net moment, and the values are for another. The spins lie 7.5 Å or more apart and hardly couple, so they would be paramagnetic at all but the lowest temperatures.", "This is the lowest state found from nine collinear starts. The list's distances and energies, per Pu, are from rougher runs with fewer k-points, on the structure relaxed from parallel spins. With the full k-points, and relaxed only where that promised a gain, the best other state (spins opposed in none of the pairs at 7.55 Å and all at 9.05 Å) lies within 0.1 meV per Pu of it. The list leaves out further states, from 0.0 up.", "An order of the f orbitals shifts atoms by up to 0.03 Å, which is averaged out in the structure that is given.", "The electrons with a U may settle in several states, and this is the lowest that a search found in this cell. The orbitals with a U have less symmetry than the starting structure, and the atoms were free to follow. A run that starts from free atoms' orbitals, with high parallel spins, ends instead in a metal. That lies 56 meV per atom above the lowest state that a search of the orbitals finds, with both on a starting guess that a learned potential had relaxed and DFT hadn't."]}}